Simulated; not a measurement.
{"material": "amorphous SiO₂/largely crystalline HfO₂ with an oxide layer of 50% Sm and 50% Sr", "family": "dipole layers between amorphous silica and largely crystalline hafnia", "design": {"dopant": "Sm", "codopant": "Sr", "share": 50}, "added_cations_1e14_per_cm2": {"Sm": 3.63, "Sr": 3.63}, "method": "Learned potentials made this structure. NEP89 quenched the two films, and PET-MAD relaxed them, and then, with every mass set to 25 u, melted the middle of the stack at 5000 K, held it at 3200 K for 4.5 ps, cooled it to 1400 K in 9 ps and then to 100 K, and relaxed it. r²SCAN in our DFT code at 500 eV (PAW, Γ point, dipole correction) then relaxed it for up to 12 steps, towards 0.12 eV/Å. Atoms tagged 0 stayed where the potentials put them, and those tagged 2 moved as one body. The undoped stacks' and crystalline oxides' values were calculated beforehand in our DFT code, with the same PAW files. A threshold shift is the vacuum step of a blank, which is the same stack with a layer of HfO₂, less this stack's. The learned potential is poor for open 4f shells, so it melted Y in place of Sm, and only the DFT relaxation tells the two apart. There Sm is trivalent, with its 4f electrons held in the core, so their levels are left out of the gap.", "check_against_measurements": "This method missed its check: for six elements, differences between mean shifts were 0.32 V off, where 0.25 was allowed and predicting no change gives 0.44. That supports a large change's direction, and not its size. The other quantities are unchecked. No measured shift was compared for Sm. Measured with Sr alone, in other stacks: the most negative of five caps of unknown dose (Kirsch et al., Applied Physics Letters, 2008), whose shifts were 0.25 to 0.6 V in size (Sivasubramani et al., VLSI Symposium 2007).", "limits": "There is no silicon channel, gate metal or fixed charge, and the layer was put at the interface by hand. The potentials have no explicit long-range electrostatics. PET-MAD's energies favour large dipoles more than r²SCAN's do, so it probably exaggerates differences between layers. The slab's free faces can set its gap. The melt's height is fixed by an assumed volume for each oxide, which the added thickness mostly repeats.", "note": "This is one small glass. Its step scatters from glass to glass by 0.6 to 1.2 V, depending on the layer, so only the mean of many is a prediction. A state's shares are as our DFT code divides it among the atoms, and another division would give other shares.", "caution": "Some of these results are doubtful; see the notes after them.", "zero_of_the_shifts": "The blank only adds HfO₂ to HfO₂, which should shift nothing, yet its vacuum step lies 0.26 ± 0.05 V from that of the stack with no layer, for an unknown cause. So the zero of these shifts is unsure by about that much, and those from the blank were mostly more negative than the measured ones.", "threshold_shift_of_all_cells_V": {"mean": -0.923, "standard_error": 0.067, "cells": 128, "mean_from_the_stack_with_no_layer": -0.659}, "r2SCAN": {"vacuum_step_hafnia_less_silica_eV": -1.81, "slab_gap_eV": 3.573, "highest_filled_state_shares": {"O": 0.92, "Si": 0.0, "Hf": 0.03, "Sr": 0.05, "Sm": 0.01}, "lowest_empty_state_shares": {"O": 0.36, "Si": 0.0, "Hf": 0.64, "Sr": 0.0, "Sm": 0.0}, "threshold_shift_V": 0.72, "largest_force_left_eV_per_angstrom": 0.116, "dopants": {"Sm": {"effective_coordination_number": 6.05, "oxygen_bond_angstrom": 2.381, "share_of_its_oxygens_on_Si": 0.3, "share_of_its_oxygens_on_Hf": 0.75}, "Sr": {"effective_coordination_number": 5.47, "oxygen_bond_angstrom": 2.549, "share_of_its_oxygens_on_Si": 0.56, "share_of_its_oxygens_on_Hf": 0.44}}, "Si_O_Si_bridges": 44, "oxygens_on_one_Si": 8, "O_O_bonds": 0}, "structure_from_the_learned_potentials": {"cell_angstrom": [10.5, 10.5, 29.0], "elements": "O O O Si O O Si Si O O O O O O Si O O Si Si O O O Si O O Si Si Si Si O O O Si Si O O O O O O O O O Si O Si O O O O O O Si Si Si O Si O Si O Si O O Si O Si Si O O O O O O O Hf Hf O O O Hf O O O Hf O Hf Hf O O O O Hf O Hf O O Hf O Hf O Hf O O Hf O Hf O O O O O O Hf O O O O Hf Hf Hf O O O O O Hf O Hf O O O Hf Hf Hf O O Hf O Hf O O O O O Sr O O O Sm Sm O Sr Sm O O O O Sr Sm O O Sr", "tags": "010101000100110001111001111100000010100001110011001100111000000011110011212111122111122221111111211112222122122221112211222111121211211221221121111111111111111111", "positions_angstrom": [[1.491, 1.993, 8.7], [2.946, 3.674, 10.452], [9.067, 2.102, 5.194], [6.592, 9.084, 10.664], [9.126, 8.83, 7.352], [3.648, 4.569, 12.932], [10.117, 4.784, 8.076], [3.852, 3.66, 6.363], [1.049, 8.034, 7.419], [6.362, 9.59, 12.126], [8.272, 7.332, 5.352], [5.706, 0.946, 7.921], [7.062, 2.122, 9.713], [0.373, 10.117, 8.901], [5.2, 6.271, 6.978], [8.322, 10.027, 5.157], [3.523, 3.583, 7.923], [0.527, 1.045, 9.647], [3.854, 3.461, 11.821], [10.289, 3.92, 12.237], [9.532, 8.944, 11.928], [2.605, 4.09, 5.451], [10.39, 8.672, 8.355], [1.426, 0.86, 11.054], [9.465, 6.28, 11.689], [6.973, 2.902, 11.117], [0.141, 9.089, 13.143], [9.452, 4.713, 11.137], [1.323, 4.971, 5.826], [8.034, 4.657, 5.548], [4.728, 7.453, 5.972], [4.507, 6.543, 8.425], [7.152, 0.854, 8.672], [3.943, 8.838, 6.268], [2.834, 7.827, 10.22], [4.949, 4.838, 6.274], [10.111, 4.728, 9.663], [9.481, 3.463, 7.372], [6.614, 1.457, 5.476], [8.233, 0.871, 7.453], [0.058, 4.29, 5.086], [7.354, 10.044, 9.582], [3.526, 1.935, 12.348], [4.014, 7.955, 9.096], [1.112, 4.947, 7.454], [1.286, 8.006, 5.806], [9.7, 1.638, 10.271], [3.678, 1.334, 9.804], [4.82, 10.1, 5.841], [6.773, 6.34, 7.239], [7.868, 4.298, 11.032], [10.002, 7.747, 9.609], [9.26, 3.594, 5.755], [5.319, 1.043, 6.331], [2.92, 2.679, 9.145], [10.114, 8.267, 14.431], [3.052, 0.838, 11.244], [9.29, 6.03, 7.437], [9.034, 8.709, 5.727], [0.013, 8.662, 5.078], [8.076, 6.075, 6.355], [2.578, 8.879, 5.418], [1.52, 6.485, 5.329], [8.101, 0.973, 5.83], [5.263, 8.557, 9.894], [2.923, 8.312, 11.797], [9.136, 7.712, 10.963], [1.436, 8.26, 12.509], [3.565, 8.89, 7.847], [4.25, 2.17, 5.935], [7.535, 7.699, 10.727], [7.523, 2.121, 12.447], [7.013, 5.318, 23.216], [4.772, 2.864, 16.993], [4.301, 5.555, 23.315], [6.904, 7.842, 18.14], [6.802, 1.568, 18.373], [5.492, 9.476, 18.237], [5.954, 6.776, 14.604], [4.418, 1.653, 23.355], [8.325, 0.204, 23.357], [5.246, 7.089, 19.204], [7.409, 4.25, 20.06], [9.918, 8.655, 19.607], [3.122, 5.338, 17.861], [7.082, 7.246, 22.529], [1.519, 3.511, 21.746], [5.379, 7.268, 23.748], [0.099, 3.436, 23.335], [9.873, 0.792, 17.244], [1.886, 6.395, 15.685], [1.488, 6.721, 17.504], [6.51, 4.284, 14.224], [5.061, 0.755, 17.086], [8.359, 1.205, 20.9], [1.555, 2.554, 17.209], [9.675, 9.026, 23.15], [0.781, 10.14, 19.789], [3.995, 5.536, 19.685], [8.473, 7.056, 19.033], [8.671, 1.2, 18.842], [8.141, 8.004, 23.922], [8.428, 6.128, 21.384], [9.291, 5.055, 22.909], [5.808, 1.902, 21.922], [6.635, 3.636, 18.197], [2.832, 2.062, 22.273], [5.011, 5.342, 21.5], [0.349, 6.973, 20.105], [2.447, 4.968, 22.752], [3.096, 10.445, 23.515], [8.6, 8.959, 21.44], [6.503, 3.824, 21.767], [3.528, 10.494, 16.197], [3.516, 9.676, 21.154], [2.97, 7.043, 20.523], [10.374, 6.715, 23.395], [4.29, 8.882, 22.985], [7.362, 5.669, 15.557], [3.132, 3.041, 18.268], [4.748, 3.603, 23.83], [5.609, 10.463, 23.475], [8.136, 3.242, 22.814], [6.317, 0.825, 15.442], [8.279, 9.591, 18.623], [9.35, 5.329, 19.59], [4.969, 3.769, 19.374], [9.502, 1.747, 22.692], [9.201, 2.294, 14.62], [0.323, 0.298, 23.302], [2.655, 8.437, 18.102], [7.252, 2.456, 14.594], [6.945, 0.062, 21.849], [4.001, 8.677, 19.452], [0.081, 5.313, 17.953], [2.994, 7.296, 23.211], [1.804, 0.166, 21.782], [7.63, 7.907, 16.329], [1.411, 6.773, 22.003], [5.916, 8.717, 21.582], [0.478, 1.808, 21.25], [0.008, 4.825, 21.254], [0.953, 8.742, 22.118], [7.582, 3.47, 16.376], [5.817, 5.975, 12.309], [6.613, 5.646, 17.46], [3.426, 9.887, 11.814], [0.128, 8.431, 17.58], [9.878, 1.754, 12.478], [9.948, 3.428, 16.548], [3.95, 7.513, 12.689], [4.036, 5.253, 15.249], [1.714, 0.139, 17.59], [0.311, 0.109, 13.558], [9.29, 5.303, 15.328], [2.458, 3.991, 20.025], [5.46, 3.504, 11.358], [0.488, 5.988, 13.782], [9.26, 9.322, 16.174], [9.02, 3.235, 18.586], [3.442, 1.082, 18.667], [5.166, 9.191, 14.092]]}, "structure_after_r2SCAN": {"cell_angstrom": [10.5, 10.5, 29.0], "elements": "O O O Si O O Si Si O O O O O O Si O O Si Si O O O Si O O Si Si Si Si O O O Si Si O O O O O O O O O Si O Si O O O O O O Si Si Si O Si O Si O Si O O Si O Si Si O O O O O O O Hf Hf O O O Hf O O O Hf O Hf Hf O O O O Hf O Hf O O Hf O Hf O Hf O O Hf O Hf O O O O O O Hf O O O O Hf Hf Hf O O O O O Hf O Hf O O O Hf Hf Hf O O Hf O Hf O O O O O Sr O O O Sm Sm O Sr Sm O O O O Sr Sm O O Sr", "tags": "010101000100110001111001111100000010100001110011001100111000000011110011212111122111122221111111211112222122122221112211222111121211211221221121111111111111111111", "positions_angstrom": [[1.491, 1.993, 8.7], [2.942, 3.678, 10.437], [9.067, 2.102, 5.194], [6.629, 9.091, 10.638], [9.126, 8.83, 7.352], [3.62, 4.56, 12.892], [10.117, 4.784, 8.076], [3.852, 3.66, 6.363], [1.049, 8.034, 7.419], [6.431, 9.67, 12.073], [8.272, 7.332, 5.352], [5.706, 0.946, 7.921], [7.049, 2.126, 9.688], [0.438, 10.091, 8.864], [5.2, 6.271, 6.978], [8.322, 10.027, 5.157], [3.523, 3.583, 7.923], [0.529, 1.022, 9.583], [3.851, 3.445, 11.796], [10.332, 3.811, 12.151], [9.642, 8.919, 11.881], [2.605, 4.09, 5.451], [10.39, 8.672, 8.355], [1.417, 0.819, 11.019], [9.492, 6.233, 11.672], [6.982, 2.878, 11.101], [0.256, 8.88, 13.104], [9.465, 4.662, 11.125], [1.323, 4.971, 5.826], [8.034, 4.657, 5.548], [4.728, 7.453, 5.972], [4.507, 6.543, 8.425], [7.152, 0.854, 8.672], [3.943, 8.838, 6.268], [2.873, 7.801, 10.187], [4.949, 4.838, 6.274], [10.122, 4.715, 9.655], [9.481, 3.463, 7.372], [6.614, 1.457, 5.476], [8.233, 0.871, 7.453], [0.058, 4.29, 5.086], [7.387, 10.026, 9.54], [3.484, 1.927, 12.322], [4.044, 7.959, 9.078], [1.112, 4.947, 7.454], [1.286, 8.006, 5.806], [9.667, 1.576, 10.138], [3.676, 1.338, 9.779], [4.82, 10.1, 5.841], [6.773, 6.34, 7.239], [7.871, 4.277, 11.018], [10.014, 7.722, 9.59], [9.26, 3.594, 5.755], [5.319, 1.043, 6.331], [2.916, 2.683, 9.133], [10.238, 7.924, 14.269], [3.054, 0.823, 11.206], [9.29, 6.03, 7.437], [9.034, 8.709, 5.727], [0.013, 8.662, 5.078], [8.076, 6.075, 6.355], [2.578, 8.879, 5.418], [1.52, 6.485, 5.329], [8.101, 0.973, 5.83], [5.302, 8.551, 9.873], [3.052, 8.292, 11.744], [9.174, 7.67, 10.954], [1.568, 8.164, 12.43], [3.565, 8.89, 7.847], [4.25, 2.17, 5.935], [7.57, 7.703, 10.742], [7.568, 2.045, 12.368], [7.404, 5.22, 22.946], [5.173, 2.765, 16.736], [4.692, 5.457, 23.046], [7.277, 7.734, 17.898], [7.188, 1.494, 18.155], [5.873, 9.378, 18.037], [6.228, 6.697, 14.396], [4.808, 1.554, 23.085], [8.716, 0.105, 23.088], [5.608, 6.973, 18.932], [7.767, 4.198, 19.809], [10.31, 8.571, 19.302], [3.482, 5.257, 17.606], [7.473, 7.147, 22.259], [1.91, 3.413, 21.476], [5.77, 7.17, 23.478], [0.49, 3.337, 23.065], [10.264, 0.83, 17.033], [2.212, 6.318, 15.446], [1.832, 6.653, 17.254], [6.669, 4.194, 14.086], [5.45, 0.644, 16.933], [8.745, 1.119, 20.656], [2.021, 2.479, 16.84], [10.066, 8.928, 22.881], [1.177, 10.041, 19.537], [4.365, 5.429, 19.427], [8.878, 6.983, 18.753], [9.06, 1.134, 18.618], [8.532, 7.905, 23.652], [8.819, 6.03, 21.114], [9.682, 4.957, 22.639], [6.199, 1.804, 21.652], [7.009, 3.568, 17.964], [3.222, 1.964, 22.003], [5.402, 5.244, 21.231], [0.746, 6.89, 19.806], [2.838, 4.87, 22.482], [3.487, 10.346, 23.245], [8.991, 8.861, 21.17], [6.894, 3.726, 21.497], [3.992, 10.36, 15.929], [3.902, 9.575, 20.888], [3.353, 6.94, 20.267], [10.765, 6.617, 23.125], [4.681, 8.784, 22.715], [7.689, 5.594, 15.299], [3.516, 2.944, 17.997], [5.139, 3.504, 23.56], [6.0, 10.365, 23.205], [8.527, 3.144, 22.544], [6.718, 0.638, 15.32], [8.66, 9.54, 18.347], [9.73, 5.248, 19.333], [5.334, 3.671, 19.123], [9.893, 1.649, 22.422], [9.341, 2.065, 14.482], [0.714, 0.199, 23.032], [3.058, 8.315, 17.827], [7.423, 2.356, 14.488], [7.336, -0.036, 21.579], [4.374, 8.556, 19.2], [0.435, 5.242, 17.685], [3.385, 7.197, 22.941], [2.195, 0.068, 21.512], [7.913, 7.821, 16.077], [1.802, 6.675, 21.734], [6.307, 8.618, 21.312], [0.862, 1.716, 20.974], [0.408, 4.742, 20.982], [1.344, 8.644, 21.848], [7.909, 3.425, 16.157], [5.94, 5.932, 12.159], [6.997, 5.572, 17.239], [3.463, 9.881, 11.746], [0.501, 8.408, 17.291], [9.967, 1.547, 12.385], [10.331, 3.31, 16.285], [4.127, 7.507, 12.583], [4.368, 5.125, 15.148], [2.073, 0.014, 17.257], [0.355, -0.151, 13.727], [9.583, 5.145, 14.985], [2.823, 3.88, 19.744], [5.46, 3.455, 11.351], [0.888, 5.806, 13.521], [9.494, 9.402, 15.85], [9.38, 3.173, 18.377], [3.837, 0.995, 18.413], [5.4, 9.052, 14.093]]}, "notes_on_the_results": {"known_limit": "Where our DFT code holds a lanthanide's 4f shell in the core, it uses pslibrary's PAW files with an added f projector. That projector was set by agreement with VASP, so a repeat in VASP isn't wholly independent. "}, "run_times": ["melt and quench of 2 cells with the learned potential PET-MAD, 64 runs (162 atoms): 2,085 to 5,682 s each on 4 vCPUs (AMD EPYC, Intel Xeon).", "r²SCAN relaxation in our DFT code, 128 runs (162 atoms): 158 to 825 s each on 16 vCPUs (AMD EPYC, Intel Xeon).", "HSE06 single point in our DFT code, 4 runs (162 atoms): 717 to 1,024 s each on 16 vCPUs (Intel Xeon)."]}